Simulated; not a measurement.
{"formula": "RhGa3", "space_group": "Cmcm", "property": "relaxed structure and formation energy", "method": {"name": "r²SCAN", "program": "dft", "known_error": "On alloys and other crystals with few anions or none in our tests, it missed measured formation enthalpies by 0.05 eV per atom and volumes by 1.5% on average. Its competing phases and elements may have used one too. Put on one zero, their energies agreed within 0.13 meV per atom in nine of ten, but about one magnetic run in fifty ended in another state."}, "notes": ["A learned potential took the relaxation's first steps, and DFT finished it. No distortion of lower symmetry was looked for, except any that an order of spins or orbitals brings, so the crystal may be unstable against one.", "The hull is built from a list of measured and predicted phases of these elements, in the same method. Most of those were relaxed by a learned potential and then loosely by DFT, which in a few left the potential's cell as it was.", "In our tests the cohesive energies of 22 transition metals missed by 0.4 eV per atom on average, and a compound carries its elements' errors in proportion.", "The states at the Fermi level are averaged over about 0.1 eV.", "A label such as Ga1 counts that element's sites, in the structure's order.", "The formation energy is relative to fcc Rh and α-Ga."], "values": {"formation_energy_eV_per_atom": -0.449, "energy_above_hull_meV_per_atom": 0, "cohesive_energy_eV_per_atom": 3.94, "band_gap_eV": 0.0, "states_at_fermi_level_per_eV_per_atom": 0.3, "unenhanced_sommerfeld_coefficient_mJ_per_K2_per_mol_of_atoms": 0.72, "density_g_per_cm3": 8.33, "volume_Å3_per_atom": 15.56, "magnetic_order": "none", "dimensions_of_bonding": 3, "is_polar": false, "nearest_neighbours_Å": {"Rh–Ga": 2.55, "Ga–Ga": 2.56}, "neighbours": {"Rh": "9 Ga at 2.55 to 2.69 Å", "Ga1": "3 Rh (1 at 2.55 and 2 at 2.58 Å) and 10 Ga (4 at 2.93, 4 at 3.03 and 2 at 3.27 Å)", "Ga2": "7 Ga at 2.56 to 3.03 Å and 3 Rh (2 at 2.57 and 1 at 2.69 Å)"}, "shortest_distances_of_other_pairs_Å": {"Rh–Rh": 3.27}, "lowest_mixture_of_other_formulas": [{"formula": "RhGa2", "space_group": "Pnma", "share_of_atoms": 0.519, "formation_energy_eV_per_atom": -0.578, "structure_is_from": "OQMD"}, {"formula": "Rh4Ga21", "space_group": "Cmce", "share_of_atoms": 0.481, "formation_energy_eV_per_atom": -0.308, "structure_is_from": "the Materials Project"}], "energy_above_that_mixture_meV_per_atom": -1}, "measured": ["Measured at an unlisted temperature, in space group Cmc2_1: a = 3.212 Å, b = 9.167 Å and c = 8.458 Å (Wittkämper et al., Scientific Reports, 2023; COD 3000399). The relaxed volume is the same. The relaxed crystal is more symmetric than the measured one: its cell's shape differs by strains of up to 1.7%, and its atoms are displaced by up to 0.07 Å.", "Measured on Ga3Rh (P42/mnm): formation enthalpy -179 kJ/mol (by direct synthesis calorimetry).", "Measured on RhGa3 (P42/mnm): formation enthalpy -179.6 kJ/mol (powder, high-temperature direct synthesis calorimetry).", "Measured on Ga3Rh (Cmc21): volume 15.56 Å³/atom (diffraction)."], "structure": {"cell": {"a": 3.268, "b": 9.081, "c": 8.39}, "sites": [["Rh", "4c", 0, 0.2342, 0.25], ["Ga", "4c", 0, 0.9539, 0.25], ["Ga", "8f", 0, 0.3634, 0.5381]], "relaxed_in": "r²SCAN", "before_relaxation": {"source": "a measured one from the Crystallography Open Database", "space_group": "Cmc2_1", "cell": {"a": 3.212, "b": 9.167, "c": 8.458}, "sites": [["Rh", "4a", 0, 0.2357, 0], ["Ga", "4a", 0, 0.0493, 0.494], ["Ga", "4a", 0, 0.364, 0.717], ["Ga", "4a", 0, 0.3671, 0.295]]}}, "notes_on_the_results": {"notes": ["The crystal's relaxation began in space group Cmc2_1 with 8 atoms in the primitive cell, and ended within 0.03 Å of the higher symmetry of space group Cmcm.", "Another structure of this formula, one from the Materials Project in space group P4_2/mnm, lies 17 meV per atom above the crystal.", "The relaxed crystal is itself among the listed phases, and the Materials Project or the COD lists a sample in its space group.", "No moments survive from a start with parallel spins."]}, "run_times": {"relaxation_and_ground_state": ["r²SCAN single point, 3 runs (8 atoms): from 14 s (80 k-points, spin-polarised) to 39 s (288 k-points, spin-polarised, light settings) on 4 vCPUs (AMD EPYC), summing to 72 s.", "r²SCAN relaxation, 2 runs (8 atoms): 16 s (288 k-points, 8 steps) and 22 s (800 k-points, 7 steps) on 16 vCPUs (AMD EPYC).", "r²SCAN single point with band energies (8 atoms, 384 k-points, bands at 301 k-points): 15 s on 16 vCPUs (AMD EPYC).", "Together these used 19 vCPU-minutes."]}}